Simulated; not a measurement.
{"formula": "B2AsP", "space_group": "P-4m2", "property": "dielectric response", "method": {"name": "r²SCAN perturbation theory, at 0 K", "program": "dft", "known_error": "In our tests against measurements, in r²SCAN, electronic permittivities of main-group and closed-shell compounds were typically 4% too high (65 crystals), and static ones under 20 were 4% off (85, mostly measured at room temperature)."}, "notes": ["In our tests on crystals that have gaps under 1.5 eV and no Pb or Bi, the electronic permittivity was up to 40% off.", "The indices and the reflectance, at normal incidence, hold well below the gap and above the vibrations, and the polarisability is by Clausius and Mossotti's relation. A single permittivity is a mean over directions, and the single index and the reflectance follow from the mean electronic permittivity. The principal indices are listed lowest first, and the birefringence is their spread.", "Tensors have x along a and y in the plane of a and b, and a Born tensor is that of the atom at its site's listed position, with a row for each direction of the field.", "The listed frequencies are harmonic, at Γ and transverse, with each degenerate set given once. Stability away from Γ wasn't calculated.", "The static permittivity is for a cell that keeps its shape, so it leaves out any part from a piezoelectric strain.", "The remaining notes are on the crystal's structure and ground state.", "The gap in r²SCAN is typically 20 to 30% too narrow, by our tests."], "caution": "Some of these results are doubtful; see the notes after them.", "structure": {"cell": {"a": 3.293, "c": 4.661}, "sites": [["B", "2g", 0, 0.5, 0.2624], ["As", "1a", 0, 0, 0], ["P", "1c", 0.5, 0.5, 0.5]], "relaxed_in": "r²SCAN", "starting_structure": "a calculated one from the Alexandria database"}, "values": {"static_permittivity": 9.15, "electronic_permittivity": 9.08, "ionic_permittivity": 0.08, "refractive_index": 3.01, "principal_refractive_indices": [3.01, 3.01, 3.018], "birefringence": 0.008, "reflectance_below_the_gap": 0.252, "electronic_polarisability_Å3_per_formula_unit": 8.8, "static_permittivity_tensor": [[9.14, 0, 0], [0, 9.14, 0], [0, 0, 9.18]], "electronic_permittivity_tensor": [[9.06, 0, 0], [0, 9.06, 0], [0, 0, 9.11]], "born_charges_e": [{"site": "B", "mean": -0.43, "tensor": [[-0.46, 0, 0], [0, -0.42, 0], [0, 0, -0.43]]}, {"site": "As", "mean": 0.47, "tensor": [[0.5, 0, 0], [0, 0.5, 0], [0, 0, 0.4]]}, {"site": "P", "mean": 0.4, "tensor": [[0.37, 0, 0], [0, 0.37, 0], [0, 0, 0.46]]}], "infrared_active_frequencies_cm-1": [261, 428, 664, 761, 763], "permittivity_that_each_adds": [0.01, 0.0, 0.0, 0.05, 0.02], "other_optical_frequencies_cm-1": [765], "highest_polar_longitudinal_frequency_cm-1": 766}, "ground_state": {"method": "r²SCAN", "program": "dft", "energy_above_hull_meV_per_atom": 29, "magnetic_order": "none"}, "notes_on_the_results": {"notes": ["The k-mesh may be coarse for the vibrations. It wasn't refined further, since a small error in their forces would change the static permittivity by under 4%.", "The least direct gap is only 1.49 eV in r²SCAN, whose gaps are usually too narrow, so the electronic permittivity and the figures that grow with it may be too large. In our tests r²SCAN's ε∞ was 7% above measurement in GaAs, but 29% in Cu₂O, whose band edge has d states.", "Of the 0.08 that the ions add to the mean permittivity, 0.05 comes from the vibration at 761 cm⁻¹ (kinetic energy 77% B and 19% P) and 0.02 from that at 763 cm⁻¹ (77% B and 20% P). The polar vibrations' mean frequency, weighted by what each adds and taken over inverse squares, is 606 cm⁻¹.", "The lowest optical vibration's kinetic energy is 52% P, 32% As and 15% B, and the highest one's 100% B."]}, "run_times": {"this_property": ["r²SCAN DFPT Γ-point phonons, permittivity and Born charges with their ground state (4 atoms, 490 k-points, 1,690-point k-mesh for the density and further k-points of its own for the field's response): 53 s on 4 vCPUs (AMD EPYC)."]}}